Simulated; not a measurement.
{"formula": "SnSO4", "space_group": "Pnma", "property": "spin–orbit splittings at the band edges", "method": {"name": "r²SCAN with spin–orbit coupling", "program": "dft", "known_error": "In our tests on 11 semiconductors with no atom heavier than tellurium, r²SCAN's split-off energies were typically 5% under the measured ones (in Carrier and Wei, arXiv:cond-mat/0403409), while its gaps are usually too narrow, and its spin splittings have had only one test against measurement (Sakano et al., arXiv:1205.3005)."}, "notes": ["The bands, and so the gap, were made self-consistent with spin–orbit coupling, with no atom moved.", "The crystal has an inversion, which with time reversal keeps every level twofold, so no band's spins are split.", "Coordinates of k are in the reciprocal axes of the conventional cell.", "The remaining notes are on the crystal's structure and ground state.", "The gap in r²SCAN+rVV10 is typically 20 to 30% too narrow, by our tests."], "structure": {"cell": {"a": 8.75, "b": 5.339, "c": 7.093}, "sites": [["Sn", "4c", 0.2153, 0.25, 0.2167], ["S", "4c", 0.0775, 0.25, 0.6767], ["O", "4c", 0.2014, 0.25, 0.5317], ["O", "4c", 0.4244, 0.25, 0.9037], ["O", "8d", 0.1002, 0.0229, 0.7964]], "relaxed_in": "r²SCAN+rVV10", "starting_structure": "a measured one from the Crystallography Open Database"}, "values": {"r²SCAN_gap_without_the_coupling_eV": 4.51, "r²SCAN_gap_with_the_coupling_eV": 4.47, "valence_top_at": "near k = (0, 0.29, 0)", "conduction_bottom_at": "zone-boundary point k = (0, 0.5, 0.5)", "valence_spin_splitting_meV": 0, "valence_spin_splitting_coefficient_α_eV_Å": 0, "conduction_spin_splitting_meV": 0, "conduction_spin_splitting_coefficient_α_eV_Å": 0}, "ground_state": {"method": "r²SCAN+rVV10", "program": "dft", "energy_above_hull_meV_per_atom": 54, "magnetic_order": "none"}, "notes_on_the_results": {"notes": ["Without the coupling, neither edge is a threefold level that lies clear of the other bands, so no split-off energy is given."]}, "run_times": {"this_property": ["r²SCAN single point (24 atoms, 36 k-points): 16 s on 4 vCPUs (AMD EPYC).", "r²SCAN single point (24 atoms, 120 k-points): 19 s on 16 vCPUs (Intel Xeon).", "r²SCAN single point with band energies, 2 runs (24 atoms, 36 k-points): 9 s (bands at 24 k-points) and 11 s (bands at 57 k-points) on 16 vCPUs (AMD EPYC).", "r²SCAN+SOC single point with band energies (24 atoms, 36 k-points, with a search for the band edges over many further k-points): 21 s on 16 vCPUs (AMD EPYC).", "Together these used 17 vCPU-minutes."]}}